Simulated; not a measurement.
{"formula": "IrPd2Ga8", "space_group": "C2/m", "property": "orbital make-up of the electronic states", "method": {"name": "r²SCAN, with Löwdin's projections of the states", "program": "our DFT code", "known_error": "In our tests on 61 crystals, our DFT code and VASP agreed within 0.05 eV on a centre and 1 point on a share nine times in ten, but another choice of orbitals often changes a share by 10 to 60% of itself, and typically moves a centre by 0.1 eV, or by 0.3 for an early metal's d and 0.7 for a metal's p."}, "notes": ["Our DFT code projects the states on free atoms' orbitals, made orthogonal by Löwdin's method, and our own script averages over energy, so counts and shares are approximate.", "A shell's centre is the mean energy of the middle 80% of its filled states, over all its element's atoms, and its marks are the means around their 10% and 90% points. Its count includes its share of the bonds, so a formally empty shell has one too.", "Energies are from the Fermi level, and states are counted down to −12 eV, or −17 for Ga 4s and Ga 4p. A shell may have gaps between its marks, so its centre is a mean and needn't be a level. Weight in a distant band can pull a mark far out, and the centre too.", "Densities of states are of both spins, and are converged to about 5%, except beside narrow peaks and in dips. Those at the Fermi level are averaged over about 0.1 eV, so beside a steep edge they take in its tail.", "The rest of the states lies in shells that aren't named, such as most elements' outer s, or in no orbital, as between the atoms. Most metals' empty p shells aren't projected on, so their neighbours' counts and shares take in part of that weight.", "These states are calculated without spin–orbit coupling, which would split Ir 5d."], "values": {"filled_shells": {"Ir 5d": {"electrons_per_atom": 8.1, "centre_eV": -3.34, "lower_mark_eV": -5.6, "upper_mark_eV": -1.5}, "Pd 4d": {"electrons_per_atom": 9.3, "centre_eV": -3.77, "lower_mark_eV": -5.6, "upper_mark_eV": -2.2}, "Ga 4s": {"electrons_per_atom": 1.1, "centre_eV": -6.63, "lower_mark_eV": -10.2, "upper_mark_eV": -1.9}, "Ga 4p": {"electrons_per_atom": 2.0, "centre_eV": -4.25, "lower_mark_eV": -9.0, "upper_mark_eV": -0.8}}, "states_at_the_fermi_level_per_eV_per_atom": 0.31, "mean_states_per_eV_per_atom_in_ranges_from_the_fermi_level": {"−1.5 to 0 eV": 0.34, "−0.3 to 0 eV": 0.29, "0 to 0.3 eV": 0.28, "0 to 1.5 eV": 0.31}, "shares_at_the_fermi_level_percent": {"Ga 4p": 59, "Ga 4s": 14, "Pd 4d": 13, "Ir 5d": 10, "the rest": 4}, "states_at_the_fermi_level_per_eV_per_atom_of_its_element": {"Ir 5d": 0.33, "Pd 4d": 0.22, "Ga 4s": 0.062, "Ga 4p": 0.25}}, "structure": {"cell": {"a": 17.233, "b": 4.048, "c": 5.285, "beta": 101.81}, "sites": [["Ir", "2a", 0, 0, 0], ["Pd", "4i", 0.3053, 0, 0.3767], ["Ga", "4i", 0.1151, 0, 0.7819], ["Ga", "4i", 0.1353, 0, 0.31], ["Ga", "4i", 0.2843, 0, 0.8696], ["Ga", "4i", 0.4839, 0, 0.7149]], "relaxed_in": "r²SCAN", "starting_structure": "a calculated one from the Alexandria database"}, "ground_state": {"method": "r²SCAN", "program": "our DFT code", "energy_above_hull_meV_per_atom": 63, "magnetic_order": "none"}, "notes_on_the_results": {"notes": ["Within 1.5 eV of the Fermi level the density of states, per eV and atom and averaged over about 0.1 eV, is highest (0.41) at −1.35 eV. Within 1.5 eV of the Fermi level it is lowest (0.22) at +0.40 eV."]}, "run_times": {"this_property": ["Our DFT code, r²SCAN single point with density of states (11 atoms, 567 k-points, 3,757-point k-mesh for the density of states): 1.8 min on 16 vCPUs (Intel Xeon)."]}}